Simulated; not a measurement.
{"formula": "C13H9N3O6S4", "space_group": "P-1", "property": "refractive index and optical absorption", "method": {"name": "r²SCAN+rVV10 by independent particles, moved to HSE06's gap, without excitons, local fields, phonons or spin–orbit coupling", "program": "dft", "known_error": "In our tests on three crystals of molecules or rare-gas atoms the refractive index was 6 to 9% too high, partly because their relaxed cells are denser than the measured ones."}, "notes": ["The onsets rest on HSE06's gap, which is too narrow in such crystals, and leave out excitons, which lower a real edge and so take back much of that error, or reverse it. In our two tests, that gap lay 0.3 and 0.4 eV above the measured edge of absorption.", "Coordinates of k are in the reciprocal axes of the conventional cell."], "caution": "The crystal's structure or ground state is in some doubt; see the notes after the results.", "values": {"refractive_index_at_long_wavelengths": 2.27, "electronic_permittivity": 5.16, "refractive_index_at_589_nm": 1.98, "refractive_index_at_589_nm_by_polarisation": {"at 50° from b": 1.3, "at 40° from b": 2.17, "at 52° from c": 2.3}, "birefringence_at_long_wavelengths": 0.179, "birefringence_at_589_nm": 0.997, "abbe_number": null, "onset_of_direct_absorption_at_1_per_μm_eV": 0.9, "onset_above_band_gap_eV": 0.02, "onset_of_direct_absorption_at_10_per_μm_eV": 1.03, "direct_absorption_at_589_nm_per_μm": 0, "efficiency_of_an_ideal_solar_cell_0.5_μm_thick_by_direct_absorption_percent": 15.9}, "structure": {"cell": {"a": 7.872, "b": 9.564, "c": 11.382, "alpha": 88.64, "beta": 73.67, "gamma": 76.46}, "sites": [["C", "2i", 0.0309, 0.1795, 0.1499], ["C", "2i", 0.0559, 0.3497, 0.2945], ["C", "2i", 0.056, 0.975, 0.4434], ["C", "2i", 0.0813, 0.4761, 0.9565], ["C", "2i", 0.1291, 0.2619, 0.1884], ["C", "2i", 0.1192, 0.6522, 0.6363], ["C", "2i", 0.1451, 0.8165, 0.7777], ["C", "2i", 0.1916, 0.8595, 0.2254], ["C", "2i", 0.2288, 0.7334, 0.6671], ["C", "2i", 0.3314, 0.3575, 0.7643], ["C", "2i", 0.3154, 0.9263, 0.2419], ["C", "2i", 0.4051, 0.446, 0.8129], ["C", "2i", 0.4226, 0.7205, 0.5952], ["H", "2i", 0.0893, 0.1138, 0.0658], ["H", "2i", 0.1327, 0.4149, 0.3239], ["H", "2i", 0.2048, 0.8026, 0.141], ["H", "2i", 0.4007, 0.2887, 0.6827], ["H", "2i", 0.4416, 0.9295, 0.1739], ["H", "2i", 0.4357, 0.814, 0.5391], ["H", "2i", 0.4734, 0.6245, 0.535], ["H", "2i", 0.5086, 0.7167, 0.6558], ["H", "2i", 0.4579, 0.5402, 0.2244], ["O", "2i", 0.1609, 0.4367, 0.5344], ["O", "2i", 0.1964, 0.927, 0.9372], ["O", "2i", 0.2685, 0.6056, 0.4302], ["O", "2i", 0.3658, 0.9462, 0.7539], ["O", "2i", 0.3776, 0.1793, 0.0221], ["O", "2i", 0.4004, 0.3277, 0.1553], ["N", "2i", 0.1894, 0.5579, 0.5258], ["N", "2i", 0.2435, 0.902, 0.8261], ["N", "2i", 0.3153, 0.2549, 0.1169], ["S", "2i", -0.0022, 0.8673, 0.3461], ["S", "2i", 0.1107, 0.3489, 0.8407], ["S", "2i", 0.2728, 0.5434, 0.947], ["S", "2i", 0.2699, 0.0138, 0.3829]], "relaxed_in": "r²SCAN+rVV10", "starting_structure": "a measured one from the Crystallography Open Database"}, "ground_state": {"method": "r²SCAN+rVV10", "program": "dft", "energy_above_hull_meV_per_atom": 541, "magnetic_order": "none"}, "notes_on_the_results": {"notes": ["Every transition is moved up by 0.46 eV, which makes the least direct gap 0.89 eV, as in HSE06. That is also its band gap, to within 0.02 eV.", "The transition across r²SCAN+rVV10's least direct gap, at the zone-boundary point k = (0.5, 0, 0), is weak: its Kane energy 2|p|²/m is 0.04 eV, as a mean over polarisations. No transition at that point up to 3.0 eV higher has a mean Kane energy of 1 eV.", "Some polarisation reaches 1 per μm at 0.89 eV, and at 0.98 eV all of them do, a spread of 0.09 eV. The first polarisation lies at 42° from c and the last at 45° from b, 84° apart.", "Up to 8 eV, the mean ε₂, smoothed by 0.1 eV, has peaks of 5.5 at 1.1 eV, 3.8 at 3.7 eV, 3.5 at 5.2 eV and 2.5 at 6.9 eV.", "The mean index rises by 0.3095 from 656 to 486 nm, for an Abbe number of 3.2, which doesn't count, since the crystal absorbs at or near those wavelengths.", "Sunlight (AM1.5G) offers 52.1 mA/cm² above the band gap of 0.88 eV, of which a film 500 nm thick on a mirror, with no reflection at its front, absorbs 29.9. With only the radiative loss of a perfect absorber with that gap, a film's efficiency would be 15.9%. That is as uncertain as the absorption near the edge.", "The shift exceeds the gap that it corrects, so the strength of the absorption near the edge is uncertain. Local fields, which are strong in a molecule or a molecular ion, would lower the index most along its bonds, and can halve the birefringence, though they hardly changed a carbonate's.", "The remaining notes are on the crystal's structure and ground state.", "Its cell's a ends 6% shorter than in the measured structure from which it began. The calculation leaves out thermal and zero-point expansion.", "In r²SCAN+rVV10, a gap as narrow as this crystal's is often half the real one, or less."]}, "run_times": {"this_property": ["HSE06 single point with band energies (70 atoms, 12 k-points, bands at 6 k-points): 40 s on 32 vCPUs (Intel Xeon).", "r²SCAN+rVV10 single point with independent-particle optics (70 atoms, 48 k-points, 319 bands, k·p interpolation between the k-points): 1.9 min on 16 vCPUs (Intel Xeon).", "r²SCAN+rVV10 single point with independent-particle optics (70 atoms, 48 k-points, 1 k-point for the optics, 78 empty bands): 70 s on 16 vCPUs (Intel Xeon).", "Together these used 71 vCPU-minutes."]}}